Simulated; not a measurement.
{"formula": "Mg2TcGa3", "space_group": "R-3m", "property": "Bader charges", "method": {"name": "r²SCAN, with Bader's analysis of the density", "program": "our DFT code", "known_error": "In our tests on over 100 crystals, our DFT code's and VASP's mean charges of an element differed by 0.01 e in the median, and by about 0.3 e at most, in perchlorates, where our DFT code's match a calculation with all the electrons."}, "notes": ["A Bader charge is not an oxidation state: in a salt it's usually smaller, and in an alloy it also counts how the atoms share the space.", "Our own script averages the atoms' charges, and gives any maximum of the density on a bond between two like atoms of a non-metal or metalloid to those atoms.", "Electrons between the atoms, as in an electride, count as an atom's unless the density has a maximum there."], "caution": "The crystal's structure or ground state is in some doubt; see the notes after the results.", "values": {"mean_charges_e": {"Mg": 1.57, "Tc": -1.21, "Ga": -0.64}, "mean_basin_volumes_Å3": {"Mg": 6.5, "Tc": 25.3, "Ga": 20.7}}, "structure": {"cell": {"a": 5.296, "c": 12.406}, "sites": [["Mg", "6c", 0, 0, 0.3678], ["Tc", "3a", 0, 0, 0], ["Ga", "9d", 0.5, 0, 0.5]], "relaxed_in": "r²SCAN", "starting_structure": "a calculated one from the Alexandria database"}, "ground_state": {"method": "r²SCAN", "program": "our DFT code", "energy_above_hull_meV_per_atom": 19, "magnetic_order": "ferromagnetic", "kind_of_order_is_decided_in_this_method": false}, "notes_on_the_results": {"notes": ["The remaining notes are on the crystal's structure and ground state.", "The crystal lies 19 meV per atom above another structure of this formula, one built by analogy with a form of Mg₂MnGa₃, in space group Cmcm.", "The magnetic order is undecided, since the lowest states are too close to rank with confidence. DFT often gives a metal weak moments that the real one lacks, so this one's may not be real."]}, "run_times": {"this_property": ["Our DFT code, r²SCAN single point with Bader charges (6 atoms, 1,024 k-points, spin-polarised): 1.7 min on 4 vCPUs (Intel Xeon)."]}}